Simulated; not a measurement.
{"formula": "ScNbO4", "space_group": "Pnc2", "property": "point defect", "of": {"defect": "W on Nb's site"}, "method": {"name": "DD-RSH-CAM supercell at one k-point, with the atoms held where r²SCAN left them after a search in PBEsol, and corrected for its size", "program": "VASP 6.6.1, with our DFT code for the band gap and the permittivities, and pydefect 0.10.1 for the correction", "known_error": "Seventeen donors' levels were 0.19 eV from measured ones on average, but the six deeper than 0.1 eV were 0.4 off and the worst 1.7."}, "notes": ["Charges from +1 to −3 were calculated, in a supercell of 96 atoms whose images lie 11.2 Å apart. There, at one mean-value k-point, away from Γ, VASP relaxed 19 defect structures with PBEsol, and then, with r²SCAN, the best at each charge that the defect held. A relaxation stops, often at its first step in the second functional, once it is predicted to gain under 4 meV more in the first or 8 meV in the second, and that gain is counted. One that runs out of steps may have up to 50 meV left. The size correction (after Kumagai and Oba) uses a static permittivity of 18 to 29 by axis.", "VASP then ran DD-RSH-CAM on four of the defect's structures and on the perfect cell, with the atoms held. Those are the states that were stable in r²SCAN or might become so, with any other spin that lay lowest in PBEsol but that neither of the two could hold, and the hybrid hasn't tested any other charge. The valence-band top is the perfect cell's highest level, moved by r²SCAN's step from its k-point to the true top, and the gap of 5.9 eV is DD-RSH-CAM's by our DFT code. DD-RSH-CAM's share of exact exchange falls from 100% at short range to 20% at long range, which is the inverse of the crystal's electronic permittivity, and is half way between at 0.3 Å. Where a band edge is made of d levels whose shell isn't full, DD-RSH-CAM's gap can be far too wide: by 1 to 3 eV in the monoxides from MnO to NiO (Liu et al., 2020, J. Phys.: Condens. Matter 32, 015502). In our tests it is 0.7 eV too wide in TiO₂, whose shell is empty, and in LiCoO₂, whose cobalt has no moment, it is 6.5 eV where HSE06 gives 4.2.", "Where W has a partly filled d or f shell, its levels are less sure, since its structures and spins come from semilocal functionals, and a hybrid too can misplace such a shell.", "Each charge's spin was chosen at a k-point that splits degenerate levels, and in PBEsol unless another came close there, so a higher one may be the true one. Only the nearest neighbours are listed, so longer bonds may be left out.", "Spin–orbit coupling is left out, though it is strong in the 5d shell of W, so any level or spin that involves that shell is less sure.", "The remaining notes are on the crystal's structure and ground state.", "In a wide-gap oxide of Ti, V, Nb, Ta, Mo or W, the gap in r²SCAN is typically 0 to 15% below the measured edge of absorption, by our tests."], "caution": "Some of these results are doubtful; see the notes after them.", "structure": {"cell": {"a": 5.104, "b": 4.813, "c": 5.705}, "sites": [["Sc", "2a", 0, 0, 0], ["Nb", "2b", 0.5, 0, 0.3667], ["O", "4c", 0.189, 0.2115, 0.2853], ["O", "4c", 0.337, 0.7397, 0.5658]], "relaxed_in": "r²SCAN", "starting_structure": "a calculated one from the Alexandria database"}, "values": {"host_band_gap_eV": 5.91, "stable_charges": [1, 0, -2], "further_charges_may_be_stable": true, "transition_levels": [{"charges": "+1/0", "above_valence_band_eV": 4.09, "below_conduction_band_eV": 1.81}, {"charges": "0/-2", "above_valence_band_eV": 5.25, "below_conduction_band_eV": 0.66}]}, "ground_state": {"method": "r²SCAN", "program": "our DFT code", "energy_above_hull_meV_per_atom": 14, "magnetic_order": "none"}, "notes_on_the_results": {"notes": ["As the Fermi level rises through the gap, the defect's charge goes from +1 to 0, then −2. (+1/0) lies 4.09 eV above the valence-band top and 1.81 eV below the conduction-band bottom. (0/−2) lies 5.25 eV above the valence-band top and 0.66 eV below the conduction-band bottom. It takes more than one electron at once, but there the charge −1 lies 0.01 eV higher, so near that a negative U isn't shown.", "Counting from the valence-band top, the study from r²SCAN's energies, in HSE06's gap of 4.9 eV, has (+1/0) at 3.81 eV; (0/−1) at 4.36 eV. That puts (+1/0) 1.11 eV and (0/−1) 0.55 eV below HSE06's conduction-band bottom. Not all of that study's levels are settled.", "At a charge of +1, it has 6 O at 1.82 to 2.13 Å, where Nb had 6 O at 1.88 to 2.23 Å. At a charge of 0, with one unpaired electron and 80% of the atoms' spin on one W, it has 6 O at 1.88 to 2.12 Å, where Nb had 6 O at 1.88 to 2.23 Å. At a charge of −2, with one unpaired electron and 57% of the atoms' spin on one W, it has 6 O at 1.93 to 2.09 Å, where Nb had 6 O at 1.88 to 2.23 Å.", "At a charge of −2, DD-RSH-CAM leaves a force of 1.7 eV/Å, net of any in the perfect cell, on an atom, so that state might gain up to some tenths of an eV by relaxing.", "In r²SCAN another spin lay about as low at a charge of −1. The hybrid may not have been run with that spin, so such a charge may be more stable than it seems here.", "In the study in r²SCAN, the last electron at a charge of −2 is bound hardly more deeply, if at all, than one that traps itself in the perfect crystal, which gains 0.51 eV with its self-interaction avoided. So it may belong or pass to the host, and that charge may not be stable.", "The remaining notes are on the crystal's structure and ground state.", "The crystal lies 14 meV per atom above another structure of this formula, one from the Materials Project in space group P2/c."]}, "run_times": {"this_property": ["Our DFT code, r²SCAN DFPT permittivity and Born charges with their ground state (12 atoms, 72 k-points, further k-points of its own for the field's response): 11 s on 16 vCPUs (AMD EPYC).", "Our DFT code, RPA@r²SCAN dielectric matrix at one q-point with its ground state (12 atoms, 4 k-points, 1,258 empty bands, 150 eV screening cutoff): 29 s on 16 vCPUs (AMD EPYC).", "Our DFT code, DD-RSH-CAM single point (12 atoms, 36 k-points): 24 s on 16 vCPUs (Intel Xeon).", "Our DFT code, DD-RSH-CAM's screened stand-in single point with band energies (12 atoms, 36 k-points, bands at 2 k-points): 29 s on 16 vCPUs (AMD EPYC).", "Our DFT code, r²SCAN single point (12 atoms, 72 k-points): 8 s on 4 vCPUs (AMD EPYC).", "Our DFT code, HSE06 single point with band energies (12 atoms, 36 k-points, bands at 2 k-points): 35 s on 16 vCPUs (AMD EPYC).", "Our DFT code, r²SCAN single point with band energies (12 atoms, 128 k-points, bands at 4 k-points): 10 s on 4 vCPUs (AMD EPYC).", "Our DFT code, r²SCAN DFPT Γ-point phonons, permittivity and Born charges with their ground state (12 atoms, 72 k-points, further k-points of its own for the field's response): 21 s on 16 vCPUs (AMD EPYC).", "pydefect, finite-size charge corrections, 25 runs: 2 to 3 s each on 4 vCPUs (AMD EPYC), summing to 58 s.", "Its runs, timed or not, include those on the perfect crystal, and the semilocal search for the defect's structures."]}}